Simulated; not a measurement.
{"formula": "Sr2Cu6GaAl", "space_group": "R-3m", "property": "Bader charges", "method": {"name": "r²SCAN, with Bader's analysis of the density", "program": "our DFT code", "known_error": "In our tests on over 100 crystals, our DFT code's and VASP's mean charges of an element differed by 0.01 e in the median, and by about 0.3 e at most, in perchlorates, where our DFT code's match a calculation with all the electrons."}, "notes": ["A Bader charge is not an oxidation state: in a salt it's usually smaller, and in an alloy it also counts how the atoms share the space.", "Our own script averages the atoms' charges, and gives any maximum of the density on a bond between two like atoms of a non-metal or metalloid to those atoms.", "Electrons between the atoms, as in an electride, count as an atom's unless the density has a maximum there."], "values": {"mean_charges_e": {"Sr": 1.38, "Cu": -0.62, "Ga": -0.19, "Al": 1.13}, "mean_basin_volumes_Å3": {"Sr": 20.5, "Cu": 19.7, "Ga": 18.1, "Al": 13.8}}, "structure": {"cell": {"a": 6.315, "c": 16.577}, "sites": [["Sr", "6c", 0, 0, 0.2084], ["Cu", "18h", 0.1293, 0.8707, 0.6219], ["Ga", "3a", 0, 0, 0], ["Al", "3b", 0, 0, 0.5]], "relaxed_in": "r²SCAN", "starting_structure": "a calculated one from the Alexandria database"}, "ground_state": {"method": "r²SCAN", "program": "our DFT code", "energy_above_hull_meV_per_atom": 92, "magnetic_order": "none"}, "notes_on_the_results": {"notes": ["The remaining notes are on the crystal's structure and ground state.", "The crystal's relaxation began in space group C2/m with 10 atoms in the primitive cell, and ended within 0.03 Å of the higher symmetry of space group R-3m."]}, "run_times": {"this_property": ["Our DFT code, r²SCAN single point with Bader charges (10 atoms, 480 k-points): 83 s on 16 vCPUs (Intel Xeon)."]}}